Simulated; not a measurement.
{"property": "migration barrier of a dopant or an impurity", "host": "MgO", "host_structure": "rock-salt", "guest": "In", "defect": "interstitial In", "charge": 3, "unpaired_electrons": 0, "choice_of_charge": "A rough first look in r²SCAN tried the charges +3 and +1. This one was taken as the lowest of those over part of the gap. It needn't be the stable one at a given Fermi level.", "definition": "The highest point of the lowest path that was found on which the guest can travel without end in at least one direction, counted from the defect's lowest form (a form is a relaxed local minimum), at a fixed charge and spin. As for diffusion in equilibrium, the path needn't pass through that form, though a guest that starts there has to get out of it first. The guest may take a host atom's site while that atom stays beside it (within 3.3 Å for the lowest form, unless the path has a lower one, and about 4.7 Å on the way, or 0.3 Å more in the larger cell). It leaves out the energy to form the defect, and any trapping at others.", "method": "Plane-wave PAW DFT in our DFT code, on the host's r²SCAN lattice, with the supercell fixed and all atoms free. Forms were relaxed from many starts and joined by climbing-image elastic bands, in r²SCAN at 420 eV, in 128 sites with one mean-value k-point. The search then went on from its low forms and hops in 250 sites with the Γ point. In all it took 85 relaxations and 50 bands in r²SCAN. r²SCAN's barrier is from single points on the deciding structures, at 520 eV with one mean-value k-point. HSE06's adds to each of those the change from r²SCAN to HSE06 in the 128-site cell, where both relaxed the forms and the bands. HSE06 had no search of its own. The barrier has no spin polarisation. Single points at 420 eV, with the searches' k-points, then tested the lowest form and the highest saddle against r²SCAN's triplet and, if that lay under 2.5 eV above, against a start with opposite spins. Warnings about magnetism can come from those. A charged cell has a uniform background, and no correction, which would nearly cancel in a barrier. There is no zero-point, thermal, spin–orbit or added dispersion term.", "known_errors": "Against measured barriers of interstitials, r²SCAN missed 13 in covalent semiconductors, mostly silicon, by 0.11 eV on average (at worst 0.75 too low); 5 of H, Li and He in TiO₂, SnO₂ and In₂O₃ by 0.42 eV on average (at worst 1.15 too low); and 10 loosely measured ones, most in nitrides, by 0.43 eV on average (at worst 1.15 too low). HSE06 did about as well. None was of a halogen or in HfO₂, ZrO₂ or Al₂O₃, and a measured barrier can include trapping or be along a harder direction. The search can miss a lower form or path. A second one, with other random starts and twice the effort, moved 3 of 97 barriers by over 0.1 eV. VASP, on the same structures, came within 0.02 eV of 18 r²SCAN barriers of closed-shell defects in hosts with a gap, on average, and 0.11 at worst.", "doubts": ["Some of these results are doubtful; see the notes after them."], "migration_barrier_eV": {"r2SCAN": 1.6, "HSE06": 1.58}, "r2SCAN_barrier_is_for_travel": "in all three dimensions", "directions": {"about": "These are r²SCAN's as relaxed, and those by extent count from form A. Directions and planes are in the conventional cell, and stand for their equivalents, which together may span more dimensions than one path does. All but the lowest had a lighter search, and so are upper bounds.", "r2SCAN_barriers_by_extent_of_travel_eV": {"in all three dimensions": 1.6}}, "path": {"about": "Structures and energies here are r²SCAN's as relaxed, before the final single points, and energies count from form A. A letter stands for all of a form's copies by symmetry, and a hop may be taken either way. Up to five of the lowest forms are listed, with those on the path. Other atoms than those named may lie well off their sites.", "forms": {"A": {"r2SCAN_energy_eV": 0.0, "is": "In 0.3 Å from a site of Mg, with a displaced Mg atom 2.4 Å from it. Nearest to the guest are 3 O at 2.04 Å, 3 O at 2.31 Å and 1 Mg at 2.38 Å."}, "B": {"r2SCAN_energy_eV": 1.54, "is": "In between the sites. Nearest to the guest are 2 O at 1.93 Å, 4 O at 2.30 Å and 2 Mg at 2.35 Å."}, "C": {"r2SCAN_energy_eV": 1.8, "is": "In between the sites. Nearest to the guest are 4 O at 1.97 to 1.99 Å and 4 Mg at 2.44 to 2.45 Å."}}, "hops": [{"hop": 1, "between": ["A", "B"], "largest_moves": "Mg by 1.4 Å and In by 1.2 Å", "r2SCAN_energies_along_it_eV": [0.0, 0.37, 1.15, 1.6, 1.54], "is_the_highest": true}], "a_sequence_of_hops_that_repeats": [1, 1], "at_the_highest_saddle": "Nearest to the guest are 5 O at 1.93 to 2.37 Å and 2 Mg at 2.35 to 2.41 Å."}, "r2SCAN_as_relaxed_by_sites_in_the_supercell_eV": {"128": 1.8, "250": 1.6, "128, for the larger cell's form and saddle": 1.8}, "structures": {"about": "The cells are the host's r²SCAN ones. The atoms are those within 4.5 Å of the guest, in Å from it, as r²SCAN relaxed them. The saddle needn't lie beside the lowest form.", "space_group": "Fm-3m (225)", "conventional_cell_ang": [[4.204, 0.0, 0.0], [0.0, 4.204, 0.0], [0.0, 0.0, 4.204]], "supercell_ang": [[0.0, 10.511, 10.511], [10.511, 0.0, 10.511], [10.511, 10.511, 0.0]], "lowest_form": ["In 0.00 0.00 0.00", "O 0.20 -2.02 0.20", "O 0.20 0.20 -2.02", "O -2.02 0.20 0.20", "O 0.22 2.29 0.22", "O 0.22 0.22 2.29", "O 2.29 0.22 0.22", "Mg 1.37 1.37 1.37", "Mg 0.20 -2.01 -2.01", "Mg -2.01 -2.01 0.20", "Mg -2.01 0.20 -2.01", "Mg 2.34 0.18 -2.00", "Mg 2.34 -2.00 0.18", "Mg 0.18 2.34 -2.00", "Mg 0.18 -2.00 2.35", "Mg -2.00 2.34 0.18", "Mg -2.00 0.18 2.35", "O -1.89 -1.89 -1.89", "O 2.28 -1.89 -1.89", "O -1.89 -1.89 2.28", "O -1.89 2.28 -1.89", "Mg 2.58 -0.14 2.58", "Mg -0.14 2.58 2.58", "Mg 2.58 2.58 -0.14", "O 2.30 -1.99 2.30", "O -1.99 2.30 2.30", "O 2.30 2.30 -1.99", "Mg 0.19 -4.09 0.19", "Mg 0.19 0.19 -4.09", "Mg -4.09 0.19 0.19", "O 2.40 2.40 2.40", "O 0.19 -4.03 -1.91", "O 0.19 -1.91 -4.03", "O -1.91 -4.03 0.19", "O -4.03 -1.91 0.19", "O -1.92 0.19 -4.03", "O -4.03 0.19 -1.91", "Mg 4.46 0.19 0.19", "Mg 0.19 4.46 0.19", "Mg 0.19 0.19 4.46"], "highest_saddle": ["In 0.00 0.00 0.00", "O 0.12 1.56 -1.13", "O 0.12 -1.13 1.56", "O -1.68 -0.91 -0.91", "O 1.92 -0.84 -0.84", "Mg 0.31 -1.65 -1.65", "O -1.72 1.15 1.15", "Mg 0.15 1.70 1.70", "O 2.00 1.19 1.19", "Mg -2.06 -1.00 1.41", "Mg -2.06 1.41 -1.00", "Mg 2.25 1.37 -0.96", "Mg 2.25 -0.96 1.37", "O 0.11 -3.22 -0.77", "O 0.11 -0.77 -3.22", "Mg 0.11 -3.12 1.31", "Mg 0.11 1.31 -3.12", "Mg 0.11 3.50 -0.92", "Mg 0.11 -0.92 3.50", "O 0.11 1.25 3.50", "O 0.11 3.50 1.25", "Mg -1.98 -3.07 -0.84", "Mg -1.98 -0.84 -3.07", "O -2.00 1.26 -3.01", "O -2.00 -3.01 1.26", "Mg 2.25 -0.79 -3.13", "Mg 2.25 -3.13 -0.79", "O 2.22 1.26 -3.01", "O 2.22 -3.01 1.26", "O -2.00 -0.88 3.40", "O -2.00 3.40 -0.88", "O 2.22 -0.87 3.39", "O 2.22 3.39 -0.87", "Mg -2.00 1.21 3.44", "Mg -2.00 3.44 1.21", "Mg 2.23 3.43 1.22", "Mg 2.23 1.22 3.43", "Mg -4.11 -0.88 -0.88", "O -4.04 1.22 -0.86", "O -4.04 -0.86 1.22", "Mg -4.11 1.23 1.23"]}, "notes_on_the_results": {"doubts": ["In r²SCAN a form with the displaced host atom further from the guest, or the host further rearranged, lies up to 0.9 eV below the lowest compact form. It isn't the zero here, so the barrier may be too low by that much, or the defect may break up before it travels."]}, "warnings_in_any_run_including_those_set_aside": {"cutoff_below_recommended": "The cutoff of 420 eV is below the recommended 500 eV.", "neb_end_point": "The first end point is at least 1.614 eV higher than another geometry on the same side of the energy maximum, so the barrier from this end point is underestimated.", "barrier_in_doubt": "The path is highest at an end point, so it has no barrier, to the accuracy of force_tolerance."}, "run_times": ["a first look at one charge, with several r²SCAN relaxations side by side, in our DFT code (129 atoms): 167 s on 16 vCPUs (AMD EPYC).", "a stretch of the search, which is many r²SCAN relaxations and elastic bands, in our DFT code, 3 runs (129 to 251 atoms): 1,861 to 6,446 s each on 16 vCPUs (AMD EPYC).", "r²SCAN single point, in our DFT code, 2 runs (129 atoms): 28 to 30 s each on 16 vCPUs (AMD EPYC).", "r²SCAN single point, at the higher cutoff and on the finer mesh, in our DFT code, 2 runs (251 atoms): 56 to 64 s each on 16 vCPUs (AMD EPYC).", "relaxations in r²SCAN and then in HSE06, in our DFT code (129 atoms): 140 s on 16 vCPUs (AMD EPYC).", "elastic bands in r²SCAN and then in HSE06, with their ends' relaxations, in our DFT code (129 atoms): 413 s on 16 vCPUs (AMD EPYC).", "HSE06 single point, in our DFT code (129 atoms): 74 s on 16 vCPUs (AMD EPYC).", "r²SCAN single points that test a closed shell against spin-polarised states, in our DFT code, 3 runs (129 to 251 atoms): 75 to 147 s each on 16 vCPUs (AMD EPYC)."]}